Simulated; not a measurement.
{"formula": "Ag3AuSeS", "space_group": "I2_13", "property": "point defect", "of": {"defect": "interstitial H"}, "method": {"name": "r²SCAN supercell at one k-point, searched from several starting structures in PBEsol, corrected for its size, and set against HSE06's band edges", "program": "VASP 6.6.1, with our DFT code for the band edges and the permittivity, and pydefect 0.10.1 for the correction", "known_error": "Hydrogen's levels were 0.07 eV from measured ones on average in eight semiconductors; formation energies were 0.5 eV off for Schottky and Frenkel pairs, nearly all in halides, and a like calculation of neutral oxygen vacancies was 0.8 eV off."}, "notes": ["Charges from +1 to −1 were calculated, in a supercell of 48 atoms whose images lie 9.9 Å apart. There, at one mean-value k-point, away from Γ, VASP relaxed twelve defect structures with PBEsol, and then, with r²SCAN, the best at each charge that the defect held. A relaxation stops, often at its first step in the second functional, once it is predicted to gain under 4 meV more in the first or 8 meV in the second, and that gain is counted. One that runs out of steps may have up to 50 meV left. The size correction (after Kumagai and Oba) uses a static permittivity of 21, from our DFT code's perturbation theory with r²SCAN. That functional gives this crystal a direct gap of only 0.49 eV, so the permittivity is a rough one, from a coarse k-mesh that avoids the points of high symmetry.", "H₂ is taken as no richer than at 1000 K and 1 bar, and all else is at 0 K. Steam and hydrogen's other gaseous compounds are counted only as solids at 0 K, so in a crystal that hydrogen reduces easily the true formation energy is higher.", "Only its likeliest places were calculated, so a lower one may have been missed. Only the nearest neighbours are listed, so longer bonds may be left out.", "The remaining notes are on the crystal's structure and ground state.", "r²SCAN puts Cu's and Ag's filled d levels too high, so such a compound's gap is typically 0.6 to 1.1 eV too narrow, and can close."], "values": {"host_band_gap_eV": 1.0, "stable_charges": [1, 0], "transition_levels": [{"charges": "+1/0", "above_valence_band_eV": 1.0, "below_conduction_band_eV": 0.01, "kind": "shallow donor"}], "formation_energy_with_fermi_level_at_valence_band_top_eV": {"+1": 0.68, "0": 1.68, "-1": 3.03}, "formation_energy_with_fermi_level_in_mid_gap_eV": 1.19, "growth_for_these_energies": {"favours_the_defect": "most", "chemical_potentials_from_elements_at_0_K_eV": {"H": -0.71}, "in_equilibrium_with": ["H₂ gas at 1000 K and 1 bar"]}}, "structure": {"cell": {"a": 9.905}, "sites": [["Ag", "12b", 0.3694, 0, 0.25], ["Ag", "12b", 0.8633, 0, 0.25], ["Au", "8a", 0.1245, 0.1245, 0.1245], ["Se", "8a", 0.4808, 0.4808, 0.4808], ["S", "8a", 0.2622, 0.2622, 0.2622]], "relaxed_in": "r²SCAN", "starting_structure": "a calculated one from the Materials Project"}, "ground_state": {"method": "r²SCAN", "program": "our DFT code", "energy_above_hull_meV_per_atom": 5, "magnetic_order": "none"}, "notes_on_the_results": {"notes": ["Aligned by the mean electrostatic potential, HSE06's valence-band top lies 0.42 eV below r²SCAN's, and its conduction-band bottom 0.12 eV above r²SCAN's, whose gap is 0.46 eV with the supercell's settings. These values leave out spin–orbit coupling, which widens the ground state's gap by 0.02 eV. Unless it is said below, a deep level stays put while those edges move, so its depth changes by that edge's shift.", "The level (+1/0) is shallow: no deeper state of its electron was found by a search that began in PBEsol, and a hydrogen-like model with a calculated band mass of 0.22 free-electron masses binds it by under 0.01 eV. No negative state was found to be stable in the gap (though the crossing (+1/−1) lies only 0.17 eV inside the conduction band).", "At a charge of +1, it has 1 S at 1.39 Å.", "At a charge of −1 it or the atoms near it can rearrange, but the best such structure that was found misses being stable by 0.35 eV where it comes nearest: it has 3 Ag at 1.78 to 1.99 Å, and one Ag atom has moved 2.0 Å towards it."]}, "run_times": {"this_property": ["Our DFT code, HSE06 single point with band energies (24 atoms, 32 k-points, bands at 1 k-point): 2.5 min on 32 vCPUs (Intel Xeon).", "Our DFT code, r²SCAN single point with band energies (24 atoms, 32 k-points, bands at 4 k-points): 40 s on 4 vCPUs (Intel Xeon).", "Our DFT code, r²SCAN DFPT permittivity and Born charges with their ground state (24 atoms, 3×3×3 k-mesh): 20 min on 16 vCPUs (Intel Xeon).", "Our DFT code, r²SCAN DFPT Γ-point phonons with their ground state (24 atoms, 3×3×3 k-mesh): 68 min on 16 vCPUs (AMD EPYC).", "pydefect, finite-size charge corrections, 12 runs: 2 to 3 s each on 4 vCPUs, summing to 28 s.", "Its runs, timed or not, include those on the perfect crystal, and any on an element, but not those behind its hull of competing phases."]}}